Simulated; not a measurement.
{"formula": "ZnSiN2", "space_group": "Pna2_1", "property": "point defect", "of": {"defect": "Zn on Si's site"}, "method": {"name": "r²SCAN supercell at one k-point, searched from several starting structures in PBEsol, corrected for its size, and set against HSE06's band edges, with the energies of the states that are stable or nearly so from a larger supercell of 160 atoms", "program": "VASP 6.6.1, with our DFT code for the band edges and the permittivity, and pydefect 0.10.1 for the correction", "known_error": "This sort of defect wasn't checked systematically, but donors' levels deeper than 0.1 eV were 0.4 eV from measured ones on average, and anion vacancies' 0.6 eV; formation energies were 0.5 eV off for Schottky and Frenkel pairs, nearly all in halides, and a like calculation of neutral oxygen vacancies was 0.8 eV off; those tests had no larger supercell."}, "notes": ["Charges from +4 to −2 were calculated, in a supercell of 64 atoms whose images lie 9.6 Å apart. There, at one mean-value k-point, away from Γ, VASP relaxed 54 defect structures with PBEsol, and then, with r²SCAN, the best at each charge that the defect held. A relaxation stops, often at its first step in the second functional, once it is predicted to gain under 4 meV more in the first or 8 meV in the second, and that gain is counted. One that runs out of steps may have up to 50 meV left. The size correction (after Kumagai and Oba) uses a static permittivity of 9.0 to 9.8 by axis.", "The remaining notes are on the crystal's structure and ground state.", "The gap in r²SCAN is typically 20 to 30% too narrow, by our tests."], "caution": "Some of these results are doubtful; see the notes after them.", "structure": {"cell": {"a": 5.235, "b": 6.254, "c": 5.022}, "sites": [["Zn", "4a", 0.0836, 0.1245, 0], ["Si", "4a", 0.0727, 0.6251, 0.001], ["N", "4a", 0.0555, 0.5988, 0.3469], ["N", "4a", 0.1077, 0.1519, 0.4055]], "relaxed_in": "r²SCAN", "starting_structure": "a calculated one from the Materials Project"}, "values": {"host_band_gap_eV": 4.85, "stable_charges": [3, 2, 0, -1, -2], "further_charges_may_be_stable": true, "transition_levels": [{"charges": "+3/+2", "above_valence_band_eV": 0.09, "below_conduction_band_eV": 4.76}, {"charges": "+2/0", "above_valence_band_eV": null, "below_conduction_band_eV": null}, {"charges": "0/-1", "above_valence_band_eV": null, "below_conduction_band_eV": null}, {"charges": "-1/-2", "above_valence_band_eV": 2.02, "below_conduction_band_eV": 2.83}], "formation_energy_with_fermi_level_at_valence_band_top_eV": {"+4": 4.57, "+3": 4.32, "+2": 4.41, "+1": 4.96, "0": null, "-1": 6.37, "-2": 8.39}, "formation_energy_with_fermi_level_in_mid_gap_eV": 3.54, "growth_for_these_energies": {"favours_the_defect": "most", "chemical_potentials_from_elements_at_0_K_eV": {"Zn": 0.0, "Si": -1.81}, "in_equilibrium_with": ["N₂ gas at 1000 K and 1 bar", "elemental Zn"]}, "opposite_growth": {"chemical_potentials_from_elements_at_0_K_eV": {"Zn": 0.0, "Si": -1.25}, "in_equilibrium_with": ["elemental Zn", "solid Si₃N₄ from the Materials Project"], "adds_to_formation_energy_eV": 0.56}, "unpaired_electrons": {"+3": 1, "+2": 0, "0": 2, "-1": 1, "-2": 0}, "capture_of_a_carrier": {"charge_before": -1, "captures": "electron", "zero_phonon_line_eV": 2.83, "relaxation_energy_eV": 0.36, "mean_phonon_energy_meV": 80, "huang_rhys_factor": 4.5, "classical_barrier_to_nonradiative_capture_eV": 4.31, "emission_peak_if_radiative_eV": 2.48, "emission_width_at_300_K_eV": 0.42}}, "ground_state": {"method": "r²SCAN", "program": "our DFT code", "energy_above_hull_meV_per_atom": 0, "magnetic_order": "none"}, "notes_on_the_results": {"notes": ["Aligned by the mean electrostatic potential, HSE06's valence-band top lies 0.70 eV below r²SCAN's, and its conduction-band bottom 0.24 eV above r²SCAN's, whose gap is 3.91 eV with the supercell's settings. Unless it is said below, a deep level stays put while those edges move, so its depth changes by that edge's shift.", "With r²SCAN, VASP also relaxed the states that are stable or nearly so in a larger supercell, of 160 atoms whose images lie 12.5 Å apart, and corrected them likewise. That changed their energies by −0.16 eV at +4, −0.14 eV at +3, −0.10 eV at +2, −0.12 eV at +1, +0.05 eV at 0, −0.01 eV at −1, −0.01 eV at −1 with the hole trapped and −0.06 eV at −2. The results include those changes, while the structures, the relaxation that follows a capture and any other state's energy are the first cell's. Counting from the valence-band top, the first cell alone gave (+3/+2) at 0.05 eV; (+2/0) at 0.24 eV; (0/−1) at 1.37 eV; (−1/−2) at 2.08 eV. Not all of that is settled.", "It isn't clear whether one of its orbitals shifts with a band edge from r²SCAN to HSE06, which leaves its donor level (between 4.15 and 4.53 eV below the conduction-band bottom) and its acceptor level (between 0.70 and 1.32 eV above the valence-band top) unsettled.", "At a charge of −2, it has 4 N at 1.96 Å, where Si had 4 N at 1.75 Å. At a charge of −1, with one unpaired electron and 42% of the atoms' spin on two N, it has 4 N at 1.93 to 1.99 Å, where Si had 4 N at 1.75 Å. At a charge of 0, with two unpaired electrons and 63% of the atoms' spin on four N and one Zn, it has 4 N at 1.92 to 1.98 Å, where Si had 4 N at 1.75 Å. At a charge of +2, it has 4 N at 1.83 to 2.13 Å, where Si had 4 N at 1.75 Å, and lies 0.4 Å off the site, and 2 N atoms have moved 0.9 Å off their sites, and two N have formed a bond of 1.34 Å. At a charge of +3, with one unpaired electron and 47% of the atoms' spin on one N, it has 3 N at 1.81 to 2.01 Å, where Si had 4 N at 1.75 Å (of which 1 N is now 2.41 Å away), and lies 0.6 Å off the site, and one N atom has moved 1.3 Å off its site, and two N have formed a bond of 1.23 Å.", "At a charge of −1 the defect can capture an electron from the conduction-band bottom, which frees 2.83 eV. The atoms then move, by 0.8 amu^½ Å in mass-weighted distance, and give 0.36 eV to phonons, so the emission peaks at 2.48 eV. Of that relaxation, 0.21 eV is the correction for the cell's size, mostly for the ions' polarisation beyond it. The motion and its forces are only those within the cell. By the forces that set off that motion, the phonons' mean energy is 80 meV, and so the Huang–Rhys factor is 4.5. That makes the band 0.40 eV wide at half its height in the cold, and 0.42 eV at 300 K. The two states' parabolas cross 4.3 eV up, which is the classical barrier to capture without light. Any error in HSE06's gap passes into these energies. Stiff modes rule the phonons' mean energy, so the Huang–Rhys factor is a lower bound. In our tests in GaN, this method's emission peaks were 0.15 to 0.9 eV too low.", "That near the valence-band top, and at so high a charge, (+3/+2) may not lie in the gap at all, given the error of the correction for the cell's size.", "These numbers aren't settled, and are only for information. With the Fermi level at the valence-band top, the formation energy came out at 5.05 eV at a charge of 0. Counted from the valence-band top, the runs put the level (+2/0) at 0.32 eV and the level (0/−1) at 1.32 eV.", "N₂ is taken as no richer than at 1000 K and 1 bar, and all else is at 0 K. With the Fermi level less than 0.66 eV below the conduction-band bottom its energy is below zero, so it would form until it had pushed the Fermi level back.", "At a charge of +4, where it isn't stable, the last carriers may be the band's own, which only so small a cell holds near the defect. The size correction reaches 2.5 eV in the first supercell, so the energy at a charge of +4 is less sure. The level (+3/+2) lies inside r²SCAN's own valence band, and would leave the gap if it moved with that edge to HSE06's. Each charge's spin was chosen at a k-point that splits degenerate levels, and in PBEsol unless another came close there, so a higher one may be the true one. This Zn has no valence electron left to give once the defect's charge is −2, so at +2 the further holes are on the host's atoms. Only the nearest neighbours are listed, so longer bonds may be left out. HSE06 often makes so wide a gap too narrow, by a few tenths of an eV or, in the widest, by over 2 eV, so levels may lie further from one edge or both than is given, and one just inside the true gap may be missed. The edges' error also passes into the formation energies of charged states, and of those with a shallow or localised carrier."]}, "run_times": {"this_property": ["Our DFT code, r²SCAN single point (16 atoms, 72 k-points): 8 s on 4 vCPUs (Intel Xeon 6975P-C).", "Our DFT code, HSE06 single point with band energies (16 atoms, 36 k-points, bands at 8 k-points): 66 s on 16 vCPUs (AMD EPYC).", "Our DFT code, r²SCAN single point with band energies (16 atoms, 108 k-points, bands at 4 k-points): 10 s on 4 vCPUs (AMD EPYC).", "Our DFT code, r²SCAN DFPT Γ-point phonons, permittivity and Born charges with their ground state (16 atoms, 72 k-points, further k-points of its own for the field's response): 4 s on one H100 GPU.", "pydefect, finite-size charge corrections, 61 runs: 2 to 3 s each on 4 vCPUs, summing to 2.2 min.", "Its runs, timed or not, include those on the perfect crystal, and any on an element, but not those behind its hull of competing phases."]}}